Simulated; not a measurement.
{"formula": "Ca8LaPt6", "space_group": "R-3", "property": "orbital make-up of the electronic states", "method": {"name": "r²SCAN, with Löwdin's projections of the states", "program": "our DFT code", "known_error": "In our tests on 61 crystals, our DFT code and VASP agreed within 0.05 eV on a centre and 1 point on a share nine times in ten, but another choice of orbitals often changes a share by 10 to 60% of itself, and typically moves a centre by 0.1 eV, or by 0.3 for an early metal's d and 0.7 for a metal's p."}, "notes": ["Our DFT code projects the states on free atoms' orbitals, made orthogonal by Löwdin's method, and our own script averages over energy, so counts and shares are approximate.", "A shell's centre is the mean energy of the middle 80% of its filled states, over all its element's atoms, and its marks are the means around their 10% and 90% points. Its count includes its share of the bonds, so a formally empty shell has one too.", "Energies are from the Fermi level, and states are counted down to −12 eV, or −17 for La 5d. A shell may have gaps between its marks, so its centre is a mean and needn't be a level. Weight in a distant band can pull a mark far out, and the centre too.", "Densities of states are of both spins, and are converged to about 5%, except beside narrow peaks and in dips. Those at the Fermi level are averaged over about 0.1 eV, so beside a steep edge they take in its tail.", "The empty d shell of Ca is projected on for the shares, and not for the counts.", "The d shells of Ca and La are wide enough to take in part of the neighbours' states, so their weight in the filled states and at the Fermi level can be too high.", "The f shell of La is empty in the free atom, so its count is mixed in from other states, and its weight in the filled states and at the Fermi level depends much on the projection.", "These states are calculated without spin–orbit coupling, which would split Pt 5d."], "caution": "Some of these results are doubtful; see the notes after them.", "values": {"filled_shells": {"La 5d": {"electrons_per_atom": 2.4, "centre_eV": -2.87, "lower_mark_eV": -4.4, "upper_mark_eV": -0.5}, "La 4f": {"electrons_per_atom": 0.2, "centre_eV": -2.62, "lower_mark_eV": -3.6, "upper_mark_eV": -0.4}, "Pt 5d": {"electrons_per_atom": 9.4, "centre_eV": -3.02, "lower_mark_eV": -3.8, "upper_mark_eV": -2.4}}, "states_at_the_fermi_level_per_eV_per_atom": 0.35, "mean_states_per_eV_per_atom_in_ranges_from_the_fermi_level": {"−1.5 to 0 eV": 0.31, "−0.3 to 0 eV": 0.37, "0 to 0.3 eV": 0.42, "0 to 1.5 eV": 0.56}, "shares_at_the_fermi_level_percent": {"Ca 3d": 37, "Pt 5d": 8, "La 5d": 8, "La 4f": 1, "the rest": 46}, "states_at_the_fermi_level_per_eV_per_atom_of_its_element": {"Ca 3d": 0.24, "La 5d": 0.4, "La 4f": 0.074, "Pt 5d": 0.069}}, "structure": {"cell": {"a": 8.509, "c": 18.308}, "sites": [["Ca", "6c", 0, 0, 0.3387], ["Ca", "18f", 0.01, 0.3219, 0.2209], ["La", "3a", 0, 0, 0], ["Pt", "18f", 0.0021, 0.3272, 0.0552]], "relaxed_in": "r²SCAN", "starting_structure": "a calculated one from the Alexandria database"}, "ground_state": {"method": "r²SCAN", "program": "our DFT code", "energy_above_hull_meV_per_atom": 35, "magnetic_order": "none"}, "notes_on_the_results": {"notes": ["Within 1.5 eV of the Fermi level the density of states, per eV and atom and averaged over about 0.1 eV, is highest (0.83) at +0.50 eV. Within 1.5 eV of the Fermi level it is lowest (0.030) at the lower end of that range.", "The rest of the states lies in shells that aren't named, such as most elements' outer s, or in no orbital, as between the atoms. At the Fermi level it is so large that the named shells are a poor description. Most metals' empty p shells aren't projected on, so their neighbours' counts and shares take in part of that weight."]}, "run_times": {"this_property": ["Our DFT code, r²SCAN single point with density of states, 2 runs (15 atoms, 5×5×5 k-mesh, 10×10×10 k-mesh for the density of states): 58 to 72 s each on 16 vCPUs.", "Of these, the runs added for the analysis of the shells (methods run: r²SCAN) used 19 vCPU-minutes.", "Of these, the runs added for the analysis of the Fermi level (methods run: r²SCAN) used 15 vCPU-minutes.", "A calculation may also rest on runs that weren't added for it."]}}